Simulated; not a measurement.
{"property": "binding of a point defect to a dislocation", "host": "GaSb", "host_structure": "zinc-blende", "dislocation": "90° Shockley partial", "burgers_vector": "1/6⟨112⟩, 2.50 Å long", "line": "⟨110⟩", "glide_plane": "{111}", "core": "Sb core", "form": "glide set, with the double-period reconstruction", "defect": "Al in place of Ga", "series": ["Substitutes for Ga, and its vacancy, at the 90° Shockley partial (Sb core; double period) in GaSb, by defect", "Al in place of Ga at the dislocations of GaSb, by dislocation"], "definition": "The defect's energy in the perfect crystal less that at its best place found at the core, each over the same cell without it, so that a positive value means attraction. The defect is defined by the atoms added and removed, and may take any shape. The main value has the Fermi level at the middle of each method's own gap, and on each side the charge that HSE06 makes stable there, among those found. The cores' own bands keep their filling.", "cell": "A periodic cell of 576 atoms, 17.3 Å long along the line, has two straight dislocations of opposite sign, joined by a ribbon of intrinsic stacking fault. Each lies 21 Å from the nearest other, and the cell was strained to cancel its mean stress, except along the line. The two cores are chemically unlike, and can carry opposite charges, which shifts each one's electrostatic potential. One dislocation takes the defect.", "method": "Plane-wave PAW DFT in our DFT code, at 0 K, with no vibrations or spin–orbit coupling. Every run has a cutoff of 330 eV (the middle of its fade, and below the program's default for many elements), with our DFT code's larger frozen core for Sb, and Gaussian smearing of 0.01 eV. r²SCAN relaxed the structures, at its own lattice. The values in HSE06 and a dielectric-dependent r²SCAN hybrid (6.4% exact exchange, which is 1/ε∞ in r²SCAN) are single points on those. Each supercell's energy follows our DFT code's search for lower electronic states, magnetic ones included. The reference is a perfect supercell of 576 atoms with the same length along the line. Forces are under 0.02 eV/Å, at the k-point (¼, ¼, ¼). Charged cells have Kumagai and Oba's correction, with r²SCAN's static permittivity (a mean of 16.8), and the two cells are aligned by the potential at the atoms farthest from the cores. A charge counts only where our own test finds its carriers bound to the defect, and not spread through the cell or along a core. A carrier that only a hybrid's own relaxation would trap is missed.", "search": "At the core the learned potential PET-MAD made 65 relaxations, from unlike sites and from random leaps. At each charge of the main search another learned potential relaxed 45 starts. DFT relaxed 31 structures: the lowest of those and some sites picked for their strain or bonding, and at other charges its own lowest and some with a bond opened, and some in or beside the form in which the clean core traps a pair of carriers. The perfect crystal was searched likewise, with 3 in DFT.", "known_errors": "This kind of calculation missed its small check against measurements. In Si, r²SCAN binds neutral O 44% and neutral B 90% more strongly than measured, and neutral Au 53% more weakly, though measurements average over sites. A weaker check of sites, mostly against images of nitride alloys, passed with 9 of 10: in eight cases in GaN, AlN and diamond (four from one experiment) r²SCAN puts the solute on the observed side of the core, as its size alone would, and in GaN it picks the dislocation that gathers more Al, but not the one that gathers more Mg. Binding energies in other hosts, and the charge levels, are unchecked. In 15 repeats, a cell with 1.8 times the atoms changed r²SCAN's binding by 0.025 eV (3%) on average, and by up to 0.08 eV (20%) for a charged dopant in GaAs. In 5, a longer line changed it by 0.016 eV (1%) on average. In 29 random cases, two searches from different seeds, one twice as wide and neither with exchanges of atoms, gave main values within 0.05 eV in 25. For a vacancy and an interstitial in SiC they differed by 0.6 and 0.7 eV (19 and 66%). In 6 cases the energy at some charge differed by over 0.1 eV, so the other charges and the levels are less sure. On 67 bindings in 14 semiconductors, r²SCAN in VASP differed by 0.024 eV (2%) on average, and at most by 0.18 eV (43%), for Cu in InP. That leaves out five in which VASP ended in another spin state, and those in which it gave no value. In 58 tests of r²SCAN, PBEsol and RPBE on small cells, these settings gave forces within 0.5% of those at 600 eV with the default cores.", "doubts": ["Some of these results are doubtful; see the notes after them."], "charge": {"at_the_core": 0, "in_the_perfect_crystal": 0}, "binding_energy_eV": {"r²SCAN": 0.03, "HSE06": 0.03, "dielectric-dependent r²SCAN hybrid": 0.04}, "agreement": "At least one is within 0.03 eV of zero, so the sign is unsure. They span 0.01 eV, or 30% of their mean size.", "by_charge": {"+2": {"r²SCAN at the core": "leaves holes in a band", "r²SCAN in the perfect crystal": "leaves holes in a band"}, "0": {"r²SCAN at the core": "4 Sb at 2.68–2.78 Å, 0.0 μB", "r²SCAN in the perfect crystal": "4 Sb at 2.67 Å, 0.0 μB", "binding_eV": {"r²SCAN": 0.03, "HSE06": 0.03}}, "−2": {"r²SCAN at the core": "4 Sb at 2.69–2.78 Å, 0.0 μB, but not stable while the clean core is neutral, so the core itself may hold these carriers", "r²SCAN in the perfect crystal": "leaves electrons in a band"}, "−3": {"r²SCAN at the core": "4 Sb at 2.70–2.77 Å, 1.0 μB, but not stable while the clean core is neutral, so the core itself may hold these carriers", "r²SCAN in the perfect crystal": "not calculated"}}, "charge_levels": {"about": "Transitions between the charges that count, in eV above the perfect crystal's valence edge, so with no shallow, hydrogen-like ones. HSE06 has only the charges that r²SCAN makes stable, or nearly so, in or near its gap, at the core or in the crystal. The core's are given only within the window in which the clean core stays neutral, as judged by the clean array's bands and by opening a bond to trap two carriers. Here it's narrowed by a deeper trap, which separate runs found by relaxing a guest's charged form without the guest.", "r²SCAN": {"crystal's_gap": 0.42, "in_the_perfect_crystal": "none found", "window": [0.07, 0.2], "at_the_core": "none found", "binding_eV_with_the_Fermi_level_at_the_window's_ends": [0.03, 0.05]}, "HSE06": {"crystal's_gap": 0.78, "in_the_perfect_crystal": "none found", "window": [0.1, 0.42], "at_the_core": "none found", "binding_eV_with_the_Fermi_level_at_the_window's_ends": [0.03, 0.03]}}, "by_place": {"about": "r²SCAN's binding at each unlike place that it relaxed, with the charge 0 there and in the perfect crystal. It leaves out 2 where the defect didn't hold that charge or the other dislocation changed, which may be lower.", "columns": ["x from the core's middle (Å)", "y", "the clean site's volume (% over the crystal's)", "nearest atoms", "binding (eV)"], "rows": [[2.8, 3.6, 6.3, "4 Sb at 2.68–2.78 Å", 0.03], [-1.1, 3.7, 4.7, "4 Sb at 2.66–2.76 Å", 0.03], [-1.0, 3.7, 5.5, "4 Sb at 2.70–2.74 Å", 0.03], [1.1, 0.3, 2.3, "4 Sb at 2.65–2.71 Å", 0.01], [11.6, 10.9, 0.1, "4 Sb at 2.67 Å", 0.0, "between the dislocations"], [-2.2, -7.0, -3.6, "4 Sb at 2.63–2.65 Å", -0.02]]}, "structures_in_r²SCAN": {"about": "Of the main states. Atoms are given in Å from the guest, with z along the line, and at the core y normal to {111}. The crystal's nearest neighbours are 2.66 Å apart. A Löwdin charge depends on its basis, and suits only a comparison of the two places.", "clean_core": {"period_ang": 8.67, "in_8.67_ang_of_line": {"rings_of_3_4_5_or_7_atoms": {"5": 4, "7": 8}, "atoms_without_their_four_usual_neighbours": {"Sb bonded to 3 Ga and 1 Sb": 4}}, "shortest_and_longest_bonds_ang": {"Ga–Sb": [2.6, 2.78], "Sb–Sb": [2.91, 2.91]}, "least_and_greatest_bond_angle_deg": [95, 134]}, "at_the_core": {"ang_from_the_core's_middle": 4.6, "side": "away from the extra half-plane (stretched)", "clean_site's_Voronoi_volume_percent_over_the_crystal's": 6.3, "clean_site's_neighbours": {"Sb": 4}, "electron's_potential_energy_at_the_clean_site_over_the_far_atoms'_eV": -0.3, "nearest_atoms": "4 Sb at 2.68–2.78 Å", "ang_off_its_site": 0.02, "host_atoms_that_moved_over_0.3_bonds": 0, "Lowdin_charge_e": 0.06, "moment_added_to_the_cell_muB": 0.0, "atoms": ["Al 0.00 0.00 0.00", "Sb 1.40 -0.76 2.16", "Sb 1.43 -0.79 -2.16", "Sb -0.04 2.72 -0.01", "Sb -2.65 -0.85 0.13", "Ga 0.12 0.14 -4.32", "Ga 1.73 -3.40 2.04", "Ga 0.12 0.14 4.36", "Ga -3.85 0.06 -2.10", "Ga 2.49 3.67 -0.02", "Ga -1.29 3.66 2.17", "Ga -1.29 3.68 -2.17", "Ga 3.93 0.15 2.14", "Ga 3.93 0.17 -2.18", "Ga -3.87 0.05 2.30", "Sb 0.70 -4.51 -0.25", "Ga 1.98 -3.42 -2.29"]}, "in_the_perfect_crystal": {"nearest_atoms": "4 Sb at 2.67 Å", "ang_off_its_site": 0.0, "host_atoms_that_moved_over_0.3_bonds": 0, "Lowdin_charge_e": 0.05, "moment_added_to_the_cell_muB": 0.0, "relaxation_volume_from_the_cell's_pressure_ang3": 1.4, "atoms": ["Al 0.00 0.00 0.00", "Sb 0.00 2.67 0.00", "Sb 1.26 -0.89 2.18", "Sb 1.26 -0.89 -2.18", "Sb -2.52 -0.89 0.00", "Ga 3.76 0.00 -2.17", "Ga 0.00 0.00 4.34", "Ga -1.25 3.55 -2.17", "Ga 0.00 0.00 -4.34", "Ga -2.51 -3.55 0.00", "Ga -3.76 0.00 -2.17", "Ga 1.25 -3.55 -2.17", "Ga 2.51 3.55 0.00", "Ga 3.76 0.00 2.17", "Ga 1.25 -3.55 2.17", "Ga -3.76 0.00 2.17", "Ga -1.25 3.55 2.17"]}}, "notes_on_the_results": {"doubts": ["In r²SCAN the clean cell would itself take up charge at that Fermi level, so the neutral line isn't the true reference there.", "Our DFT code warned of gap_may_close in HSE06 and the dielectric-dependent r²SCAN hybrid."]}, "run_times": ["r²SCAN relaxation of the host alone in the dipole's cell, with a search for lower electronic states, in our DFT code (576 atoms): 64 s on one H100.", "a search of a defect's sites and shapes, with the learned potential PET-MAD, 2 runs (576 atoms): 195 to 221 s each on 16 vCPUs (AMD EPYC, Intel Xeon).", "r²SCAN relaxation of the defect in the dipole's cell, with a search for lower electronic states, in our DFT code, 31 runs (576 atoms): 60 to 195 s each on one H100.", "relaxations with a learned potential, and not DFT, 7 runs (576 atoms): 3 to 14 s each on one shared H100.", "r²SCAN relaxation of the host after the guest has left, in the dipole's cell, with a search for lower electronic states, in our DFT code, 4 runs (576 atoms): 72 to 97 s each on one H100.", "HSE06 single point of the defect in the dipole's cell, with a search for lower electronic states, in our DFT code, 3 runs (576 atoms): 134 to 161 s each on one H100.", "HSE06 single point of the host alone in the dipole's cell, with a search for lower electronic states, in our DFT code (576 atoms): 132 s on one H100.", "r²SCAN relaxation of carriers that the clean core traps, in the dipole's cell, with a search for lower electronic states, in our DFT code, 2 runs (576 atoms): 67 to 74 s each on one H100.", "HSE06 single point of carriers that the clean core traps, in the dipole's cell, with a search for lower electronic states, in our DFT code (576 atoms): 142 s on one H100.", "dielectric-dependent r²SCAN hybrid single point of the defect in the dipole's cell, with a search for lower electronic states, in our DFT code (576 atoms): 177 s on one H100.", "dielectric-dependent r²SCAN hybrid single point of the host alone in the dipole's cell, with a search for lower electronic states, in our DFT code (576 atoms): 180 s on one H100.", "r²SCAN relaxation of the host alone in the perfect supercell, with a search for lower electronic states, in our DFT code (576 atoms): 57 s on one H100.", "r²SCAN relaxation of the defect in the perfect supercell, with a search for lower electronic states, in our DFT code, 3 runs (576 atoms): 61 to 69 s each on one H100.", "HSE06 single point of the defect in the perfect supercell, with a search for lower electronic states, in our DFT code (576 atoms): 141 s on one H100.", "HSE06 single point of the host alone in the perfect supercell, with a search for lower electronic states, in our DFT code (576 atoms): 136 s on one H100.", "dielectric-dependent r²SCAN hybrid single point of the defect in the perfect supercell, with a search for lower electronic states, in our DFT code (576 atoms): 189 s on one H100.", "dielectric-dependent r²SCAN hybrid single point of the host alone in the perfect supercell, with a search for lower electronic states, in our DFT code (576 atoms): 161 s on one H100."]}